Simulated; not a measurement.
{"formula": "TlBeBr3", "space_group": "C2/m", "property": "refractive index and optical absorption", "method": {"name": "r²SCAN with spin–orbit coupling, by independent particles, with the shift that would give HSE06's gap without the coupling, and without excitons, local fields or phonons", "program": "dft", "known_error": "In our tests it missed 15 measured gaps of compounds of Tl, Pb or Bi by 0.4 eV on average, mostly too low, and eight refractive indices were 4% too high."}, "notes": ["Each transition is smeared by 0.1 eV, which limits how well an onset is placed.", "In our tests on five halides of Tl or Pb, HSE06's gap with the coupling was 0.4 to 1.0 eV narrower than the measured one.", "The remaining notes are on the crystal's structure and ground state.", "Without spin–orbit coupling, the gap in r²SCAN+rVV10 of a halide of Tl or Pb is typically about 10% too narrow.", "With spin–orbit coupling a gap in r²SCAN+rVV10 is usually too narrow, so it needn't be nearer the real one than the gap without."], "caution": "The crystal's structure or ground state is in some doubt; see the notes after the results.", "structure": {"cell": {"a": 11.22, "b": 9.232, "c": 5.424, "beta": 92.95}, "sites": [["Tl", "4i", 0.1716, 0, 0.7722], ["Be", "4g", 0, 0.3436, 0], ["Br", "4i", 0.3958, 0, 0.2165], ["Br", "8j", 0.1167, 0.2158, 0.2371]], "relaxed_in": "r²SCAN+rVV10", "starting_structure": "a calculated one from the Alexandria database"}, "values": {"refractive_index_at_long_wavelengths": 2.02, "electronic_permittivity": 4.07, "refractive_index_at_589_nm": 2.08, "refractive_index_at_589_nm_by_polarisation": {"at 17° from a": 2.06, "at 20° from c": 2.1, "along b": 2.1}, "birefringence_at_long_wavelengths": 0.039, "birefringence_at_589_nm": 0.043, "abbe_number": 22, "onset_of_direct_absorption_at_1_per_μm_eV": 4.33, "onset_above_band_gap_eV": 0.3, "onset_of_direct_absorption_at_10_per_μm_eV": 4.67, "direct_absorption_at_589_nm_per_μm": 0, "efficiency_of_an_ideal_solar_cell_0.5_μm_thick_by_direct_absorption_percent": 0.0}, "ground_state": {"method": "r²SCAN+rVV10", "program": "dft", "energy_above_hull_meV_per_atom": 0, "magnetic_order": "none"}, "notes_on_the_results": {"notes": ["Every transition is moved up by 0.45 eV, which without the coupling would make the least direct gap 4.46 eV, as in HSE06. The coupling narrows r²SCAN's least direct gap by 0.39 eV, to 3.62 eV, which the shift makes 4.07 eV. It narrows r²SCAN's band gap by 0.39 eV, and the same change turns the 4.42 eV in HSE06 into 4.03 eV.", "Some polarisation reaches 1 per μm at 4.30 eV, and at 4.40 eV all of them do, a spread of 0.10 eV. The first polarisation lies at 11° from a and the last at 21° from c, 83° apart.", "Up to 11 eV, the mean ε₂, smoothed by 0.1 eV, has peaks of 4.9 at 5.2 eV, 6.4 at 6.7 eV and 4.9 at 10.3 eV.", "Without the coupling, by the same functional and shift, absorption would reach 1 per μm at 4.80 eV, which is 0.38 eV above its band gap of 4.42 eV; the spread between polarisations would be 0.14 eV; the index at 589 nm would be 2.06; the Abbe number would be 24.4; a film's efficiency would be 0.0%.", "The remaining notes are on the crystal's structure and ground state.", "The crystal's strongest bonds, judged by their lengths, formed layers before its relaxation, and now form a three-dimensional network."]}, "run_times": {"this_property": ["r²SCAN single point, 2 runs (10 atoms): 8 s (30 k-points) and 15 s (147 k-points) on 4 vCPUs (Intel Xeon).", "r²SCAN single point with band energies (10 atoms, 30 k-points, bands at 78 k-points): 5 s on 16 vCPUs (AMD EPYC).", "r²SCAN single point with band energies (10 atoms, 30 k-points, bands at 20 k-points): 11 s on 4 vCPUs (Intel Xeon).", "HSE06 single point with band energies (10 atoms, 24 k-points, bands at 5 k-points): 13 s on 16 vCPUs (Intel Xeon).", "r²SCAN+SOC single point with band energies (10 atoms, 30 k-points, with a search for the band edges over many further k-points): 12 s on 16 vCPUs (Intel Xeon).", "r²SCAN+SOC single point with independent-particle optics (10 atoms, 54 k-points, 1,458-point k-mesh for the optics, 174 bands): 4.7 min on 16 vCPUs (AMD EPYC).", "r²SCAN single point with independent-particle optics (10 atoms, 54 k-points, 1,458-point k-mesh for the optics, 87 bands): 34 s on 16 vCPUs (Intel Xeon).", "r²SCAN single point with independent-particle optics (10 atoms, 72 k-points, 36-point k-mesh for the optics, 87 bands, k·p interpolation between the k-points): 48 s on 4 vCPUs (Intel Xeon).", "Together these used 97 vCPU-minutes."]}}